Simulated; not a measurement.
{"formula": "Fe2RhPd", "space_group": "P4/mmm", "property": "Bader charges", "method": {"name": "r²SCAN, with Bader's analysis of the density", "program": "our DFT code", "known_error": "In our tests on over 100 crystals, our DFT code's and VASP's mean charges of an element differed by 0.01 e in the median, and by about 0.3 e at most, in perchlorates, where our DFT code's match a calculation with all the electrons."}, "notes": ["A Bader charge is not an oxidation state: in a salt it's usually smaller, and in an alloy it also counts how the atoms share the space.", "Our own script averages the atoms' charges, and gives any maximum of the density on a bond between two like atoms of a non-metal or metalloid to those atoms.", "Electrons between the atoms, as in an electride, count as an atom's unless the density has a maximum there.", "The remaining notes are on the crystal's structure and ground state.", "r²SCAN puts the magnetic metals Cr, Fe and Co too low in energy beside many of their compounds, so one that has been made can seem unstable, most of all where that element is among its competing phases.", "r²SCAN can give a metal moments that are too large, or that the real one lacks, and can choose the wrong order."], "caution": "The crystal's structure or ground state is in some doubt; see the notes after the results.", "structure": {"cell": {"a": 4.003, "c": 3.402}, "sites": [["Fe", "2e", 0, 0.5, 0.5], ["Rh", "1a", 0, 0, 0], ["Pd", "1c", 0.5, 0.5, 0]], "relaxed_in": "r²SCAN", "starting_structure": "a calculated one from the Alexandria database"}, "values": {"mean_charges_e": {"Fe": 0.65, "Rh": -0.63, "Pd": -0.67}, "mean_basin_volumes_Å3": {"Fe": 10.7, "Rh": 16.7, "Pd": 16.4}}, "ground_state": {"method": "r²SCAN", "program": "our DFT code", "energy_above_hull_meV_per_atom": 67, "magnetic_order": "ferromagnetic"}, "notes_on_the_results": {"notes": ["The remaining notes are on the crystal's structure and ground state.", "The ground state leaves out spin–orbit coupling, which is strong on Rh, and can change or remove the moments, and with them the order and any gap."]}, "run_times": {"this_property": ["Our DFT code, r²SCAN single point with Bader charges (4 atoms, 3,744 k-points, spin-polarised): 68 s on 4 vCPUs (Intel Xeon)."]}}